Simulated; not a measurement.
{"formula": "Zr3Ga", "space_group": "Pm-3m", "property": "Bader charges", "method": {"name": "r²SCAN, with Bader's analysis of the density", "program": "our DFT code", "known_error": "In our tests on over 100 crystals, our DFT code's and VASP's mean charges of an element differed by 0.01 e in the median, and by about 0.3 e at most, in perchlorates, where our DFT code's match a calculation with all the electrons."}, "notes": ["A Bader charge is not an oxidation state: in a salt it's usually smaller, and in an alloy it also counts how the atoms share the space.", "Our own script averages the atoms' charges, and gives any maximum of the density on a bond between two like atoms of a non-metal or metalloid to those atoms.", "Electrons between the atoms, as in an electride, count as an atom's unless the density has a maximum there."], "caution": "The crystal's structure or ground state is in some doubt; see the notes after the results.", "values": {"mean_charges_e": {"Zr": 0.52, "Ga": -1.56}, "mean_basin_volumes_Å3": {"Zr": 19.1, "Ga": 24.8}}, "structure": {"cell": {"a": 4.343}, "sites": [["Zr", "3c", 0, 0.5, 0.5], ["Ga", "1a", 0, 0, 0]], "relaxed_in": "r²SCAN", "starting_structure": "a calculated one from the Materials Project"}, "ground_state": {"method": "r²SCAN", "program": "our DFT code", "energy_above_hull_meV_per_atom": 47, "magnetic_order": "none"}, "notes_on_the_results": {"notes": ["The remaining notes are on the crystal's structure and ground state.", "Only estimates put some other structures of this formula higher, so one may still be lower. They rest partly on a stored DFT result in VASP's r²SCAN+D4, shifted by a fit to the scale of our DFT code's r²SCAN, and partly on a structure that a learned potential relaxed, and DFT didn't."]}, "run_times": {"this_property": ["Our DFT code, r²SCAN single point with Bader charges (4 atoms, 2,916 k-points): 12 s on 4 vCPUs (Intel Xeon)."]}}